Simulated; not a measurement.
{"formula": "Na3Fe(PO4)2", "space_group": "C2/c", "property": "refractive index and optical absorption", "method": {"name": "r²SCAN+U by independent particles, moved to HSE06's gap, without excitons, local fields, phonons or spin–orbit coupling", "program": "dft", "known_error": "We have no test on magnets, and in our tests on 54 other crystals with direct gaps over 1.2 eV, it missed the refractive index measured below the gap by 3% on average."}, "notes": ["In a magnet one shift for all transitions is crude, and those within an ion's own shell, which colour many such crystals, are missing.", "The onsets share the error of HSE06's gap. In our tests on 44 magnetic insulators of 3d metals, HSE06 missed the measured gap, mostly an edge of absorption, by 0.7 eV on average, and was usually too wide.", "The remaining notes are on the crystal's structure and ground state.", "In our tests on oxides, the gap in r²SCAN with a U missed measured ones by 0.5 eV on average, and was about as often too wide as too narrow.", "r²SCAN+U can choose the wrong magnetic order, or give one to a crystal that really has none."], "structure": {"cell": {"a": 9.087, "b": 5.032, "c": 13.806, "beta": 91.54}, "sites": [["Na", "4e", 0, 0.0514, 0.25], ["Na", "8f", 0.1694, 0.4554, 0.633], ["Fe", "4a", 0, 0, 0], ["P", "8f", 0.1692, 0.4782, 0.8865], ["O", "8f", 0.0759, 0.2185, 0.8839], ["O", "8f", 0.1105, 0.3298, 0.4634], ["O", "8f", 0.1669, 0.3851, 0.2888], ["O", "8f", 0.1698, 0.1029, 0.0858]], "relaxed_in": "r²SCAN+U (U = 2.5 eV on Fe)", "starting_structure": "a calculated one from the Materials Project"}, "values": {"refractive_index_at_long_wavelengths": 1.7, "electronic_permittivity": 2.88, "refractive_index_at_589_nm": 1.74, "refractive_index_at_589_nm_by_polarisation": {"at 10° from c": 1.71, "along b": 1.74, "at 12° from a": 1.75}, "birefringence_at_long_wavelengths": 0.035, "birefringence_at_589_nm": 0.045, "abbe_number": 23, "onset_of_direct_absorption_at_1_per_μm_eV": 3.87, "onset_above_band_gap_eV": 0.03, "onset_of_direct_absorption_at_10_per_μm_eV": 3.99, "direct_absorption_at_589_nm_per_μm": 0, "efficiency_of_an_ideal_solar_cell_0.5_μm_thick_by_direct_absorption_percent": 0.1}, "ground_state": {"method": "r²SCAN+U", "program": "dft", "energy_above_hull_meV_per_atom": 0, "magnetic_order": "antiferromagnetic"}, "notes_on_the_results": {"notes": ["Every transition is moved up by 1.12 eV, which makes the least direct gap 3.84 eV, as in HSE06. That is also its band gap.", "The transition across r²SCAN+U's least direct gap is forbidden or nearly so: its Kane energy 2|p|²/m is under 0.01 eV. No transition at that point up to 3.0 eV higher has a mean Kane energy of 1 eV.", "The polarisations' onsets lie close together: their spread, from where one reaches 1 per μm to where all do, is 0.04 eV.", "Up to 11 eV, the mean ε₂, smoothed, has peaks of 1.9 at 4.5 eV, 1.2 at 5.1 eV and 1.1 at 6.6 eV."]}, "run_times": {"this_property": ["HSE06 single point with band energies (56 atoms, 18 k-points, bands at 7 k-points, spin-polarised): 2.1 min on 32 vCPUs (AMD EPYC).", "r²SCAN+U single point with independent-particle optics, 2 runs (56 atoms, 60 k-points, spin-polarised): 70 s (1 k-point for the optics, 102 empty bands) and 58 min (166 empty bands) on 16 vCPUs (AMD EPYC).", "Together these used 17 vCPU-hours."]}}